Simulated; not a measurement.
{"formula": "MgFe2Cr3O8", "space_group": "Cm", "property": "spontaneous polarisation and its reversal", "method": {"name": "r²SCAN+U (U = 2.5 eV on Fe and 1 eV on Cr), with a search for a non-polar structure from which the Berry phase could be followed, at 0 K", "program": "The DFT code, with our own scripts for that search", "known_error": "The search can miss a real ferroelectric, as in our tests it did NaNO₂, which reverses by turning its groups."}, "notes": ["The remaining notes are on the crystal's structure and ground state.", "In our tests on oxides, the gap in r²SCAN with a U missed measured ones by 0.5 eV on average, and was about as often too wide as too narrow.", "r²SCAN+U can choose the wrong magnetic order, or give one to a crystal that really has none.", "With a U, an order of the d orbitals can distort a crystal far more than it really does."], "structure": {"cell": {"a": 10.271, "b": 5.931, "c": 5.913, "beta": 124.68}, "sites": [["Mg", "2a", 0, 0, 0], ["Fe", "2a", 0.2482, 0, 0.7503], ["Fe", "2a", 0.6233, 0, 0.8718], ["Cr", "2a", 0.6258, 0, 0.3717], ["Cr", "4b", 0.3744, 0.2502, 0.3729], ["O", "2a", 0.3856, 0, 0.6098], ["O", "2a", 0.3884, 0, 0.1606], ["O", "2a", 0.8641, 0, 0.1363], ["O", "2a", 0.8636, 0, 0.5903], ["O", "4b", 0.1105, 0.2721, 0.6047], ["O", "4b", 0.137, 0.2692, 0.1375]], "relaxed_in": "r²SCAN+U (U = 2.5 eV on Fe and 1 eV on Cr)", "starting_structure": "a calculated one from the Materials Project"}, "values": {"spontaneous_polarisation_μC_per_cm2": null, "switching_barrier_upper_bound_meV_per_atom": null, "polar_well_depth_upper_bound_meV_per_atom": null, "ideal_switching_field_upper_bound_MV_per_cm": null}, "ground_state": {"method": "r²SCAN+U", "program": "dft", "energy_above_hull_meV_per_atom": 11, "magnetic_order": "antiferromagnetic"}, "notes_on_the_results": {"notes": ["No polarisation is given. It would be the change from a non-polar structure that lies halfway between the crystal and a copy with its whole polarisation reversed. No such structure was found in the crystal's own cell that the atoms could reach by moving directly, without colliding. A non-polar structure that leads to no such copy may still lie nearby. Each atom is taken straight to a nearby place of its kind in the reversed copy, so routes on which a group turns far, and most on which layers slide, aren't tried. Nor are those in which spins turn over, or electrons hop between atoms.", "The remaining notes are on the crystal's structure and ground state.", "The crystal's structure is within 0.1 Å of space group R3m.", "The crystal's relaxation began in space group R3m with 14 atoms in the primitive cell, and didn't keep that symmetry."]}}